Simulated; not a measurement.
{"formula": "Nd3RuO7", "space_group": "Amm2", "property": "refractive index and optical absorption", "method": {"name": "r²SCAN by independent particles, moved to HSE06's gap, without excitons, local fields, phonons or spin–orbit coupling", "program": "our DFT code", "known_error": "We have no test on magnets or with 4f electrons held in the core, and in our tests on 54 other crystals with direct gaps over 1.2 eV, it missed the refractive index measured below the gap by 3% on average."}, "notes": ["In a magnet one shift for all transitions is crude, and those within an ion's own shell, which colour many such crystals, are missing. The 4f electrons of Nd are held in the core, so every transition from or to them is missing, and the real crystal can absorb light below these onsets.", "The onsets share the error of HSE06's gap. In our one test on a magnet of a 4d or 5d metal HSE06's gap was about 2 eV wider than the measured one, and in 44 magnetic insulators of 3d metals it missed by 0.7 eV on average.", "The remaining notes are on the crystal's structure and ground state.", "Nd is calculated as trivalent, with its 4f electrons held in the core, so their moment and levels are left out. Its PAW file is pslibrary's, regenerated with an added f projector that was set by agreement with VASP.", "r²SCAN can choose the wrong magnetic order, or give one to a crystal that really has none."], "caution": "Some of these results are doubtful; see the notes after them.", "structure": {"cell": {"a": 7.514, "b": 10.922, "c": 7.504}, "sites": [["Nd", "4c", 0.2475, 0, 0], ["Nd", "4d", 0, 0.2184, 0.3386], ["Nd", "4e", 0.5, 0.2252, 0.7234], ["Ru", "4c", 0.2515, 0, 0.5347], ["O", "2a", 0, 0, 0.4583], ["O", "2b", 0.5, 0, 0.6216], ["O", "4d", 0, 0.1331, 0.0582], ["O", "4e", 0.5, 0.1308, 0.0027], ["O", "8f", 0.2111, 0.1248, 0.7229], ["O", "8f", 0.2934, 0.127, 0.3628]], "relaxed_in": "r²SCAN", "starting_structure": "a calculated one from the Materials Project"}, "values": {"refractive_index_at_long_wavelengths": 2.27, "electronic_permittivity": 5.17, "refractive_index_at_589_nm": 2.42, "refractive_index_at_589_nm_by_polarisation": {"along a": 2.42, "along b": 2.43, "along c": 2.39}, "birefringence_at_long_wavelengths": 0.037, "birefringence_at_589_nm": 0.042, "abbe_number": null, "onset_of_direct_absorption_at_1_per_μm_eV": 2.68, "onset_above_band_gap_eV": 0.16, "onset_of_direct_absorption_at_10_per_μm_eV": 3.07, "direct_absorption_at_589_nm_per_μm": 0, "efficiency_of_an_ideal_solar_cell_0.5_μm_thick_by_direct_absorption_percent": 8.7}, "ground_state": {"method": "r²SCAN", "program": "our DFT code", "energy_above_hull_meV_per_atom": 0, "magnetic_order_without_4f_moments": "antiferromagnetic"}, "notes_on_the_results": {"notes": ["Every transition is moved up by 1.29 eV, which makes the least direct gap 2.62 eV, as in HSE06. The band gap in HSE06 is 2.52 eV, and without phonons nothing is absorbed between the two.", "The transition across r²SCAN's least direct gap is forbidden or nearly so: its Kane energy 2|p|²/m is under 0.01 eV. No transition at that point up to 3.0 eV higher has a mean Kane energy of 1 eV.", "The polarisations' onsets lie close together: their spread, from where one reaches 1 per μm to where all do, is 0.04 eV.", "Up to 10 eV, the mean ε₂, smoothed, has peaks of 2.2 at 3.2 eV, 4.5 at 3.9 eV and 5.7 at 9.0 eV.", "The mean index rises by 0.1769 from 656 to 486 nm, for an Abbe number of 8.0, which doesn't count, since the crystal absorbs at or near those wavelengths.", "Sunlight (AM1.5G) offers 6.0 mA/cm² above the band gap of 2.52 eV, of which a film 500 nm thick on a mirror, with no reflection at its front, absorbs 4.3 by direct transitions. With only the radiative loss of a perfect absorber with that gap, a film's efficiency would be 8.7%.", "The order of its spins splits polarisations that the given structure makes alike, so the spread of the onsets is unsure, and the birefringence may owe something to that order.", "The remaining notes are on the crystal's structure and ground state.", "The crystal's relaxation began in space group Cmcm with 22 atoms in the primitive cell, and didn't keep that symmetry.", "The pattern of the opposed spins is in doubt, since the order that was lowest in rougher runs seems to lack a change of structure by which the ground state gained.", "Without a U, the gap in r²SCAN of a compound with moments on an open d shell can be several times too narrow.", "The ground state leaves out spin–orbit coupling, which is strong on Ru, and can change or remove the moments, and with them the order and any gap."]}, "run_times": {"this_property": ["Our DFT code, HSE06 single point with band energies (44 atoms, 18 k-points, bands at 4 k-points, spin-polarised): 18 min on 32 vCPUs (AMD EPYC).", "Our DFT code, r²SCAN single point with independent-particle optics, 2 runs (44 atoms, 96 k-points, spin-polarised): 5.2 min (1 k-point for the optics, 136 empty bands) and 87 min (211 empty bands) on 16 vCPUs (AMD EPYC).", "Together these used 34 vCPU-hours."]}}